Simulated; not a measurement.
{"formula": "Pt3In", "space_group": "P6_3/mmc", "property": "orbital make-up of the electronic states", "method": {"name": "r²SCAN, with Löwdin's projections of the states", "program": "our DFT code", "known_error": "In our tests on 61 crystals, our DFT code and VASP agreed within 0.05 eV on a centre and 1 point on a share nine times in ten, but another choice of orbitals often changes a share by 10 to 60% of itself, and typically moves a centre by 0.1 eV, or by 0.3 for an early metal's d and 0.7 for a metal's p."}, "notes": ["Our DFT code projects the states on free atoms' orbitals, made orthogonal by Löwdin's method, and our own script averages over energy, so counts and shares are approximate.", "A shell's centre is the mean energy of the middle 80% of its filled states, over all its element's atoms, and its marks are the means around their 10% and 90% points. Its count includes its share of the bonds, so a formally empty shell has one too.", "Energies are from the Fermi level, and states are counted down to −12 eV, or −17 for In 5s and In 5p. A shell may have gaps between its marks, so its centre is a mean and needn't be a level. Weight in a distant band can pull a mark far out, and the centre too.", "Densities of states are of both spins, and are converged to about 5%, except beside narrow peaks and in dips. Those at the Fermi level are averaged over about 0.1 eV, so beside a steep edge they take in its tail.", "The rest of the states lies in shells that aren't named, such as most elements' outer s, or in no orbital, as between the atoms. Most metals' empty p shells aren't projected on, so their neighbours' counts and shares take in part of that weight.", "These states are calculated without spin–orbit coupling, which would split In 5p and Pt 5d."], "structure": {"cell": {"a": 5.703, "c": 4.618}, "sites": [["Pt", "6h", 0.8361, 0.6722, 0.25], ["In", "2c", "1/3", "2/3", 0.25]], "relaxed_in": "r²SCAN", "starting_structure": "a calculated one from the Alexandria database"}, "values": {"filled_shells": {"Pt 5d": {"electrons_per_atom": 9.0, "centre_eV": -3.11, "lower_mark_eV": -5.5, "upper_mark_eV": -0.9}, "In 5s": {"electrons_per_atom": 1.1, "centre_eV": -6.7, "lower_mark_eV": -9.1, "upper_mark_eV": -1.3}, "In 5p": {"electrons_per_atom": 2.1, "centre_eV": -4.53, "lower_mark_eV": -7.6, "upper_mark_eV": -1.4}}, "states_at_the_fermi_level_per_eV_per_atom": 0.83, "mean_states_per_eV_per_atom_in_ranges_from_the_fermi_level": {"−1.5 to 0 eV": 1.13, "−0.3 to 0 eV": 0.94, "0 to 0.3 eV": 0.56, "0 to 1.5 eV": 0.33}, "shares_at_the_fermi_level_percent": {"Pt 5d": 91, "In 5p": 4, "In 5s": 1, "the rest": 5}, "states_at_the_fermi_level_per_eV_per_atom_of_its_element": {"Pt 5d": 1.0, "In 5s": 0.03, "In 5p": 0.12}}, "ground_state": {"method": "r²SCAN", "program": "our DFT code", "energy_above_hull_meV_per_atom": 51, "magnetic_order": "none"}, "notes_on_the_results": {"notes": ["Within 1.5 eV of the Fermi level the density of states, per eV and atom and averaged over about 0.1 eV, is highest (2.39) at −1.40 eV. It stays above half of that from −2.12 to −1.12 eV, which reaches beyond those 1.5 eV. Within 1.5 eV of the Fermi level it is lowest (0.22) at +0.90 eV.", "The remaining notes are on the crystal's structure and ground state.", "The crystal lies 51 meV per atom above another structure of this formula, a measured one (COD 9009698) in space group Pm-3m."]}, "run_times": {"this_property": ["Our DFT code, r²SCAN single point with density of states (8 atoms, 392 k-points, 2,366-point k-mesh for the density of states): 60 s on 4 vCPUs (Intel Xeon)."]}}